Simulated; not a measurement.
{"formula": "CsScP2Se7", "space_group": "C2", "property": "band gap", "method": {"name": "HSE06, without phonons or spin–orbit coupling, but for the values that name the coupling", "program": "dft", "known_error": "In our tests on 150 semiconductors to which it gave 1 to 4 eV, HSE06 missed the measured gap by 0.3 eV on average, and was up to about 1 eV too narrow in ionic ones."}, "values": {"band_gap_eV": 2.18, "gap_type": "direct", "valence_top_at": "Γ", "conduction_bottom_at": "Γ", "least_direct_gap_eV": 2.18, "band_gap_with_spin_orbit_eV": 2.16}, "structure": {"cell": {"a": 9.202, "b": 10.264, "c": 6.902, "beta": 99.05}, "sites": [["Cs", "2a", 0, 0, 0], ["Sc", "2b", 0, 0.6018, 0.5], ["P", "4c", 0.1956, 0.2467, 0.5875], ["Se", "2b", 0, 0.1067, 0.5], ["Se", "4c", 0.1271, 0.413, 0.7475], ["Se", "4c", 0.1576, 0.6269, 0.2046], ["Se", "4c", 0.2021, 0.7767, 0.6728]], "relaxed_in": "r²SCAN+rVV10", "starting_structure": "a calculated one from the Open Quantum Materials Database"}, "ground_state": {"method": "r²SCAN+rVV10", "program": "dft", "energy_above_hull_meV_per_atom": 0, "band_gap_eV": 1.57, "magnetic_order": "none"}, "notes_on_the_results": {"notes": ["The gap with spin–orbit coupling is HSE06's, less the 0.02 eV that the coupling takes from the gap in r²SCAN on this structure."]}, "run_times": {"this_property": ["HSE06 single point with band energies (11 atoms, 45 k-points, bands at 6 k-points): 50 s on 16 vCPUs (Intel Xeon).", "r²SCAN single point, 2 runs (11 atoms): 7 s (36 k-points) and 17 s (128 k-points) on 4 vCPUs (AMD EPYC).", "r²SCAN single point with band energies (11 atoms, 36 k-points, bands at 72 k-points): 8 s on 16 vCPUs (AMD EPYC).", "r²SCAN single point with band energies (11 atoms, 36 k-points, bands at 5 k-points): 10 s on 4 vCPUs (AMD EPYC).", "r²SCAN+SOC single point with band energies (11 atoms, 36 k-points, with a search for the band edges over many further k-points): 76 s on 16 vCPUs (Intel Xeon).", "Together these used 38 vCPU-minutes.", "Of these, the runs added for a study of the band edges with spin–orbit coupling (methods run: r²SCAN, r²SCAN+SOC) used 25 vCPU-minutes.", "A calculation may also rest on runs that weren't added for it."]}}